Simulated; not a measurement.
{"formula": "Ba9Nb2(N3)N9", "space_group": "P-1", "property": "spin–orbit splittings at the band edges", "method": {"name": "r²SCAN with spin–orbit coupling", "program": "dft", "known_error": "In our tests on 11 semiconductors with no atom heavier than tellurium, r²SCAN's split-off energies were typically 5% under the measured ones (in Carrier and Wei, arXiv:cond-mat/0403409), while its gaps are usually too narrow, and its spin splittings have had only one test against measurement (Sakano et al., arXiv:1205.3005)."}, "notes": ["The bands, and so the gap, were made self-consistent with spin–orbit coupling, with no atom moved.", "The crystal has an inversion, which with time reversal keeps every level twofold, so no band's spins are split.", "Coordinates of k are in the reciprocal axes of the conventional cell.", "The remaining notes are on the crystal's structure and ground state.", "r²SCAN makes azides too stable beside N₂. So an azide can seem stable though the real one would release energy by giving off N₂.", "The gap in r²SCAN is typically 20 to 30% too narrow, by our tests."], "values": {"r²SCAN_gap_without_the_coupling_eV": 1.53, "r²SCAN_gap_with_the_coupling_eV": 1.52, "valence_top_at": "near k = (0.08, 0.17, 0.42)", "conduction_bottom_at": "near k = (0.04, 0.46, 0.29)", "valence_spin_splitting_meV": 0, "valence_spin_splitting_coefficient_α_eV_Å": 0, "conduction_spin_splitting_meV": 0, "conduction_spin_splitting_coefficient_α_eV_Å": 0}, "structure": {"cell": {"a": 8.071, "b": 9.693, "c": 12.734, "alpha": 76.91, "beta": 85.91, "gamma": 88.45}, "sites": [["Ba", "2i", 0.0125, 0.1655, 0.0862], ["Ba", "2i", 0.0309, 0.8777, 0.3741], ["Ba", "2i", 0.0433, 0.576, 0.2359], ["Ba", "2i", 0.2326, 0.7994, 0.6501], ["Ba", "2i", 0.2461, 0.4805, 0.4981], ["Ba", "2i", 0.328, 0.9106, 0.1208], ["Ba", "2i", 0.4771, 0.2452, 0.1249], ["Ba", "2i", 0.4871, 0.4366, 0.766], ["Ba", "2i", 0.4915, 0.1192, 0.61], ["Nb", "2i", 0.2282, 0.1384, 0.8399], ["Nb", "2i", 0.238, 0.1965, 0.3783], ["N", "2i", 0.0058, 0.8636, 0.1159], ["N", "2i", 0.0494, 0.3225, 0.4085], ["N", "2i", 0.1771, 0.5732, 0.8873], ["N", "2i", 0.2291, 0.1206, 0.2467], ["N", "2i", 0.2307, 0.5517, 0.9732], ["N", "2i", 0.2368, 0.03, 0.4972], ["N", "2i", 0.2516, 0.2934, 0.7106], ["N", "2i", 0.2863, 0.6907, 0.3231], ["N", "2i", 0.2894, 0.5341, 0.0575], ["N", "2i", 0.2921, 0.9547, 0.8039], ["N", "2i", 0.357, 0.1775, 0.9552], ["N", "2i", 0.445, 0.2991, 0.3785]], "relaxed_in": "r²SCAN", "starting_structure": "a calculated one from the Alexandria database"}, "ground_state": {"method": "r²SCAN", "program": "dft", "energy_above_hull_meV_per_atom": 61, "magnetic_order": "none"}, "notes_on_the_results": {"notes": ["Without the coupling, neither edge is a threefold level that lies clear of the other bands, so no split-off energy is given."]}, "run_times": {"this_property": ["r²SCAN+SOC single point with band energies (46 atoms, 12 k-points, with a search for the band edges over many further k-points): 78 s on 16 vCPUs (AMD EPYC)."]}}